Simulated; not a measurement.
{"formula": "AgMgF6", "space_group": "P-1", "property": "lattice thermal conductivity", "of": {"temperature_K": 600}, "method": {"name": "the phonons' Boltzmann equation with three-phonon, four-phonon and isotope scattering but none by spins, and wave-like tunnelling between branches, on forces from r²SCAN", "program": "The DFT code, phono3py 4.13 and FourPhonon 1.3, with our own scripts for the force constants", "known_error": "In our tests near 300 K, some in PBEsol, crystals that were too anharmonic for this method or had imaginary modes came out at 0.3 to 4 times the measured value."}, "notes": ["The crystal is taken as perfectly ordered, and any mixing of its elements on one kind of site, as in a solid solution, would usually lower the conductivity, and greatly if their masses differ widely.", "The forces are those of the antiferromagnetic state that was calculated, at 0 K. Heat that the spins carry is left out, and so is their scattering of phonons. That scattering would lower the lattice's part, above all where the spins are disordered. In our test at 300 K, MnF₂, MnO and MnTe, and NiO and Fe₂O₃ with a U, came out at 0.7 to 1.4 times their measured conductivities, but Cr₂O₃ at 3.4 times.", "An element's sites are numbered in the order in which the structure lists them.", "Wavevectors q are in the reciprocal axes of the conventional cell.", "The remaining notes are on the crystal's structure and ground state.", "r²SCAN can choose the wrong magnetic order, or give one to a crystal that really has none."], "caution": "Some of these results are doubtful; see the notes after them.", "values": {"conductivity_W_per_m_K": null}, "structure": {"cell": {"a": 4.933, "b": 4.966, "c": 5.364, "alpha": 64.53, "beta": 62.91, "gamma": 61.71}, "sites": [["Ag", "1a", 0, 0, 0], ["Mg", "1h", 0.5, 0.5, 0.5], ["F", "2i", 0.0934, 0.7613, 0.7493], ["F", "2i", 0.2545, 0.5936, 0.2582], ["F", "2i", 0.3886, 0.1028, 0.7552]], "relaxed_in": "r²SCAN", "starting_structure": "a calculated one from the Alexandria database"}, "ground_state": {"method": "r²SCAN", "program": "dft", "energy_above_hull_meV_per_atom": 32, "magnetic_order": "antiferromagnetic", "kind_of_order_is_decided_in_this_method": false}, "notes_on_the_results": {"notes": ["The conductivity isn't settled, since in displacements as large as thermal motion's at 600 K the cubic forces are 30.9% of the harmonic ones, and we trust force constants of the lattice at rest only up to 30%. Its phonons' widths are on average 7.2% of their frequencies. The fitted force constants give no imaginary phonon.", "The solution itself came to 2.98 W/(m K), as a mean over directions. That and the figures below may be far off, and count as no values. In our tests, crystals that were too anharmonic mostly came out at 0.4 to 0.9 times their measured conductivities, but CuI at 4 times. The force constants were fitted to the forces in 86 randomly displaced supercells, with Born charges found by perturbation theory with PBEsol+U, on the crystal as relaxed in that, with a U of 5 eV on Ag.", "By direction, the solution came to 2.66 W/(m K) along a, 2.64 along b and 3.38 along c, and its principal values are 2.62, 2.69 and 3.65. The lowest lies 29° from a.", "The heat capacity is 3.19 MJ/(m³ K). In displacements as large as classical thermal motion's, the cubic forces are 31% of the harmonic ones. The strongest bonds set that figure, which says little of a loosely held atom. Over all the modes, most of which carry little heat, the phonons' widths are on average 7.2% of their frequencies. Four-phonon collisions make 17% of the scattering of those that carry the heat.", "Half of the heat is carried by phonons below 65 cm⁻¹, and nine tenths below 212, in a spectrum that reaches 616. Half is carried by free paths of over 8.2 nm, in modes that hold 1.9% of the heat capacity. Half is carried by phonons that are faster than 2.9 km/s, and half by those that live longer than 2.6 ps. These medians follow whichever modes still carry the heat, so more scattering can raise them.", "By frequency, in steps of 50 cm⁻¹ from zero, the shares of the heat are 34, 46, 5, 4, 2, 3 and 2%, with 4% above 350. By branch, counted from the lowest at each wavevector, the first 6 carry 34, 30, 18, 1, 1 and 2%, and the other 18 together 14%.", "These are the 8 modes with the largest shares of the heat on this mesh of 1,331 wavevectors, each with its number of equivalent wavevectors, its frequency, speed and lifetime, and their joint share: branch 3 at q = (0, 0, 1/11), ×2, 30 cm⁻¹, 4.5 km/s, 15 ps, 1.3%; branch 3 at q = (0, 1/11, 0), ×2, 27 cm⁻¹, 4.5 km/s, 12 ps, 1.2%; branch 3 at q = (1/11, 1/11, 1/11), ×2, 27 cm⁻¹, 3.5 km/s, 17 ps, 1.0%; branch 1 at q = (0, 1/11, 0), ×2, 22 cm⁻¹, 4.3 km/s, 9.8 ps, 0.9%; branch 2 at q = (1/11, 0, 1/11), ×2, 19 cm⁻¹, 2.2 km/s, 35 ps, 0.8%; branch 2 at q = (1/11, 0, 0), ×2, 24 cm⁻¹, 3.7 km/s, 11 ps, 0.7%; branch 2 at q = (0, 1/11, 0), ×2, 25 cm⁻¹, 3.5 km/s, 12 ps, 0.7%; branch 2 at q = (1/11, 1/11, 0), ×2, 16 cm⁻¹, 2.0 km/s, 37 ps, 0.7%. The modes nearest Γ also stand for the longer waves that the mesh misses, so their shares, and those of the lowest frequencies, depend on the mesh. The four-phonon rates are sampled at random, so the lifetime and share of a mode that is scattered mostly that way can be far off.", "It would be 19% higher without four-phonon scattering, the same with one isotope of each element, and 1% lower by relaxation times, which treat every collision as resisting the flow. Tunnelling between modes gives 18% of it, or 0.53 W/(m K), which is left out of the shares of the heat above. Our own correction for the longest sound waves, which phono3py's mesh samples poorly, gives 6% of the conductivity. In grains of 100 nm, whose walls scatter every phonon, it is 2.69 W/(m K), or 90% as much. That includes 0.54 W/(m K) of tunnelling, which was calculated again with the walls' scattering added to the modes' widths. Of the heat in those grains, tunnelling aside, half is carried below 69 cm⁻¹ and nine tenths below 241, and the lowest three branches carry 80%. With tunnelling, the conductivity within such a grain is 2.40 W/(m K) along a, 2.38 along b and 3.03 along c. Tunnelling isn't calculated again for the mean values without four-phonon scattering and with one isotope of each element, but is held at 0.53 W/(m K).", "By the fitted force constants, the lowest optical mode at Γ is 132 cm⁻¹, with 100% of its kinetic energy on F (49% on F1 and 44% on F3); and the lowest mode of the waves that double the cell, at q = (1/2, 0, 1/2), is 61 cm⁻¹, with 51% of its kinetic energy on Ag, 37% on F (19% on F3 and 17% on F1) and 12% on Mg. A mode can be low because its atoms are heavy, so these shares needn't show which atom is held most loosely.", "At 600 K its phonons are strongly damped. Heat then also shifts their frequencies, which is left out, and can change the value by a third or more.", "A separate calculation of its harmonic spectrum, by frozen waves, found no imaginary mode at its own wavevectors.", "The remaining notes are on the crystal's structure and ground state.", "The magnetic order is undecided, since the lowest states are too close to rank with confidence.", "The gap depends on the order: in r²SCAN and on the same k-points, another state, with a net moment of 1.0 μB per formula unit, has a gap that is 0.05 eV narrower.", "Without a U, the gap in r²SCAN of a compound with moments on an open d shell can be several times too narrow."]}, "run_times": {"this_property": ["Drawing of randomly displaced supercells: 2 s on 4 vCPUs (AMD EPYC).", "r²SCAN single point, 90 runs (spin-polarised): from 10 s (48 atoms, 2×2×2 k-mesh) to 1.7 min (80 atoms, 18 k-points) on 16 vCPUs, summing to 43 min.", "PBEsol+U single point, 4 runs (16 atoms, spin-polarised): from 13 s (32 k-points, light settings) to 21 s (60 k-points) on 4 vCPUs (Intel Xeon), summing to 65 s.", "PBEsol+U single point, 2 runs (16 atoms, spin-polarised): 18 s (210 k-points) and 21 s (256 k-points) on 16 vCPUs (Intel Xeon).", "PBEsol+U search for the lowest filling of the orbitals, 2 runs (16 atoms, 18 k-points, spin-polarised, light settings): 7 to 12 s each on 4 vCPUs (Intel Xeon).", "PBEsol+U relaxation (16 atoms, 108 k-points, spin-polarised, 8 steps): 20 s on 16 vCPUs (Intel Xeon).", "PBEsol+U single point with band energies, 2 runs (16 atoms, 210 k-points, spin-polarised): 12 s (bands at 77 k-points) and 23 s (bands at 336 k-points) on 16 vCPUs.", "PBEsol+U DFPT permittivity and Born charges with their ground state (16 atoms, 120 k-points, 240-point k-mesh for the field's response in a reduced basis, spin-polarised): 5.4 min on 16 vCPUs (Intel Xeon).", "phono3py and FourPhonon, phonon Boltzmann transport with three-phonon scattering and randomly sampled four-phonon processes, after a fit of force constants to given forces (8 atoms, 1,331 three-phonon q-points): 9.4 min on 16 vCPUs (AMD EPYC).", "Together these used 16 vCPU-hours."]}}